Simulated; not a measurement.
{"molecule": "AuBr", "what": "The cross section and rate for the ionisation of gold monobromide by electrons, with its polarisability, in the gas", "formula": "AuBr", "about": "Each species is calculated as one molecule in vacuum, in its lowest form found. Molecules are chosen to fill series, and some have never been made.", "series": ["The ions of MBr, in the gas", "The ions of AuX, in the gas", "The ions of AuBrₙ, in the gas"], "method": {"structure": "The lowest form found of the neutral, a singlet, from starts that the learned potential OrbMol-v2 proposed. It was relaxed in ωB97X-D3(BJ), in PySCF.", "cross_section": "The binary-encounter-Bethe (BEB) model of Kim and Rudd (Phys. Rev. A 50, 3954), a formula with no fitted constant, on the binding and kinetic energies of Hartree–Fock orbitals from PySCF 2.15.1. Those are in def2-TZVP. The level with the largest share (95%) of the orbital that ωB97X-D3(BJ)'s ion lacks is moved to ωB97M-V's vertical ionisation energy, as is any that lies above that, and the others keep Hartree–Fock's energies, which are often too deep. The rates depend strongly on those levels, so they're rougher than the peak. It's the total over all the ions that a collision gives, but leaves out excitation followed by autoionisation. Orbitals of like energies are listed together. Atoms beyond Ne have that basis uncontracted, and SBKJC core potentials, after Huo and Kim (Chem. Phys. Lett. 319, 576). Ionisation from those cores is left out.", "on_G₀W₀'s_levels": "The same sum, on ωB97X-D3(BJ)'s orbitals in that basis, with their binding energies from PySCF's G₀W₀ (density-fitted, by analytic continuation), and with no level moved. Each estimates a band of the photoelectron spectrum, without spin–orbit coupling, though beyond about 20 eV a real band often breaks up into satellites. Levels that DFT puts deeper than 40 eV only keep DFT's energies, and are marked so. A level's make-up is Löwdin's, in the free atoms' orbitals.", "dipole_and_polarisability": "ωB97M-V without its VV10 term, in PySCF, with all electrons in x2c-TZVPPall and diffuse functions. The polarisability is the electronic part alone, from the dipole in small static fields."}, "checks_against_measurements": ["On 1 measured peak cross section of a transition metal's compound, BEB on Hartree–Fock's levels is off by 0.30 Å² (2.0%), but that is too few to judge. BEB on G₀W₀'s levels is off by 9.7%.", "The rates, and the cross sections away from the peak, aren't checked.", "On 23 measured first photoelectron bands of transition metals' compounds (mostly closed shells), G₀W₀ is off by a mean of 0.25 eV (2.6%) and at most 0.7 eV, which passes the limit of 5% that was set beforehand. Their deeper levels aren't checked.", "On 16 measured polarisabilities (of hydrides, halides, three metallocenes and OsO4), ωB97M-V is off by a mean of 0.31 Å³ (3.6%), which passes the limit of 6% that was set beforehand, as do its trends. It had no case like this one, so this counts as unchecked."], "vertical_ionisation_energy_eV": {"ωB97M-V": 9.67, "PBE0-D3(BJ)": 9.73, "r²SCAN-D4": 9.77, "B2GP-PLYP-D3(BJ)": 9.8, "CCSD(T)": 9.82}, "Hartree–Fock_orbitals_[binding_eV,kinetic_eV,electrons]": [[10.1, 24.1, 4, "moved to the ionisation energy"], [10.6, 29.5, 2], [13.6, 69.0, 4], [14.3, 62.5, 4], [14.6, 53.5, 2], [26.7, 14.1, 2], [76.1, 67.8, 6], [128.7, 52.1, 2]], "BEB_cross_section_Å²": {"10 eV": 0.11, "12 eV": 0.974, "15 eV": 2.43, "20 eV": 4.93, "30 eV": 7.87, "50 eV": 9.98, "70 eV": 10.3, "100 eV": 9.84, "200 eV": 7.76, "500 eV": 4.57, "1000 eV": 2.78}, "its_peak": {"eV": 66, "Å²": 10.3}, "BEB_rate_coefficient_for_Maxwellian_electrons_m³_per_s": {"kT = 2 eV": {"value": 4.4e-16, "with_the_methods'_highest_and_lowest_ionisation_energies": [4.1e-16, 4.4e-16]}, "kT = 3 eV": {"value": 3.2e-15, "with_the_methods'_highest_and_lowest_ionisation_energies": [3.1e-15, 3.2e-15]}, "kT = 5 eV": {"value": 1.8e-14, "with_the_methods'_highest_and_lowest_ionisation_energies": [1.8e-14, 1.8e-14]}, "kT = 10 eV": {"value": 8.3e-14, "with_the_methods'_highest_and_lowest_ionisation_energies": [8.2e-14, 8.3e-14]}}, "on_G₀W₀'s_levels": {"G₀W₀_levels_[binding_eV,kinetic_eV,electrons,make-up]": [[9.8, 28.2, 4, "84% Br 4p"], [10.5, 35.3, 2, "37% Br 4p, 32% Au 5d"], [11.9, 68.0, 4, "100% Au 5d"], [12.7, 57.5, 4, "85% Au 5d"], [13.3, 46.4, 2, "59% Au 5d, 36% Br 4p"], [23.3, 14.3, 2, "93% Br 4s"], [67.7, 68.6, 6, "100% Au 5p", "DFT's"], [116.3, 53.7, 2, "100% Au 5s", "DFT's"]], "BEB_cross_section_Å²": {"10 eV": 0.0606, "12 eV": 0.851, "15 eV": 2.68, "20 eV": 5.34, "30 eV": 8.55, "50 eV": 10.8, "70 eV": 11.1, "100 eV": 10.7, "200 eV": 8.44, "500 eV": 4.96, "1000 eV": 3.01}, "its_peak": {"eV": 67, "Å²": 11.1}, "BEB_rate_coefficient_for_Maxwellian_electrons_m³_per_s": {"kT = 2 eV": 4.4e-16, "kT = 3 eV": 3.3e-15, "kT = 5 eV": 2e-14, "kT = 10 eV": 9e-14}, "agreement": "Its first level, at 9.79 eV, is 1% below ωB97M-V's vertical ionisation energy without its spin–orbit shift. Its peak is 8% above that on Hartree–Fock's levels, and its rate at kT = 3 eV is 4% above theirs."}, "in_ωB97M-V": {"dipole_moment_D": 3.91, "mean_polarisability_Å³": 8.0}, "atoms_in_ωB97X-D3(BJ)_Å": "Au 0.000 0.000 0.000; Br 0.411 0.955 2.108", "notes_on_the_results": {"doubts": ["The spin–orbit shift, which is only rough for a transition metal's ions, is 0.23 eV for the vertical ionisation energy."]}, "run_times": ["ωB97X-D3(BJ) relaxations of a neutral species, with its vibrations, and its single points in four functionals and with spin–orbit coupling, and its ions at that structure, its Hartree–Fock orbitals and its dipole in small fields, in PySCF (2 atoms): 457 s on 4 vCPUs (Intel Xeon).", "ωB97X-D3(BJ) single points of a neutral and its cation, with the neutral's Hartree–Fock orbitals and G0W0 levels, in PySCF (2 atoms): 27 s on 4 vCPUs (Intel Xeon)."]}